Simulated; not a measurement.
{"formula": "Sc2RuInC", "space_group": "P4/mmm", "property": "orbital make-up of the electronic states", "method": {"name": "r²SCAN, with Löwdin's projections of the states", "program": "our DFT code", "known_error": "In our tests on 61 crystals, our DFT code and VASP agreed within 0.05 eV on a centre and 1 point on a share nine times in ten, but another choice of orbitals often changes a share by 10 to 60% of itself, and typically moves a centre by 0.1 eV, or by 0.3 for an early metal's d and 0.7 for a metal's p."}, "notes": ["Our DFT code projects the states on free atoms' orbitals, made orthogonal by Löwdin's method, and our own script averages over energy, so counts and shares are approximate.", "A shell's centre is the mean energy of the middle 80% of its filled states, over all its element's atoms, and its marks are the means around their 10% and 90% points. Its count includes its share of the bonds, so a formally empty shell has one too.", "Energies are from the Fermi level, and states are counted down to −12 eV, or −17 for Sc 3d, In 5s, In 5p and C 2p. A shell may have gaps between its marks, so its centre is a mean and needn't be a level. Weight in a distant band can pull a mark far out, and the centre too.", "Densities of states are of both spins, and are converged to about 5%, except beside narrow peaks and in dips. Those at the Fermi level are averaged over about 0.1 eV, so beside a steep edge they take in its tail.", "The rest of the states lies in shells that aren't named, such as most elements' outer s, or in no orbital, as between the atoms. Most metals' empty p shells aren't projected on, so their neighbours' counts and shares take in part of that weight.", "The d shell of Sc is wide enough to take in part of the neighbours' states, so its weight in the filled states and at the Fermi level can be too high.", "These states are calculated without spin–orbit coupling, which would split In 5p."], "values": {"filled_shells": {"Sc 3d": {"electrons_per_atom": 1.8, "centre_eV": -2.54, "lower_mark_eV": -6.9, "upper_mark_eV": -0.4}, "Ru 4d": {"electrons_per_atom": 7.0, "centre_eV": -2.83, "lower_mark_eV": -5.4, "upper_mark_eV": -1.1}, "In 5s": {"electrons_per_atom": 1.2, "centre_eV": -6.39, "lower_mark_eV": -7.3, "upper_mark_eV": -3.5}, "In 5p": {"electrons_per_atom": 2.5, "centre_eV": -2.58, "lower_mark_eV": -4.8, "upper_mark_eV": -1.0}, "C 2p": {"electrons_per_atom": 3.3, "centre_eV": -4.09, "lower_mark_eV": -6.0, "upper_mark_eV": -1.8}}, "states_at_the_fermi_level_per_eV_per_atom": 0.52, "mean_states_per_eV_per_atom_in_ranges_from_the_fermi_level": {"−1.5 to 0 eV": 0.35, "−0.3 to 0 eV": 0.51, "0 to 0.3 eV": 0.54, "0 to 1.5 eV": 0.85}, "shares_at_the_fermi_level_percent": {"Sc 3d": 44, "Ru 4d": 32, "In 5p": 11, "C 2p": 6, "In 5s": 2, "the rest": 4}, "states_at_the_fermi_level_per_eV_per_atom_of_its_element": {"Sc 3d": 0.57, "Ru 4d": 0.83, "In 5s": 0.063, "In 5p": 0.29, "C 2p": 0.17}}, "structure": {"cell": {"a": 4.587, "c": 3.951}, "sites": [["Sc", "2e", 0, 0.5, 0.5], ["Ru", "1a", 0, 0, 0], ["In", "1c", 0.5, 0.5, 0], ["C", "1b", 0, 0, 0.5]], "relaxed_in": "r²SCAN", "starting_structure": "a calculated one from the Alexandria database"}, "ground_state": {"method": "r²SCAN", "program": "our DFT code", "energy_above_hull_meV_per_atom": 12, "magnetic_order": "none"}, "notes_on_the_results": {"notes": ["Within 1.5 eV of the Fermi level the density of states, per eV and atom and averaged over about 0.1 eV, is highest (1.61) at +1.20 eV. It stays above half of that from +0.93 to +1.48 eV. Within 1.5 eV of the Fermi level it is lowest (0.22) at −0.75 eV."]}, "run_times": {"this_property": ["Our DFT code, r²SCAN single point with density of states (5 atoms, 576 k-points, 3,332-point k-mesh for the density of states): 24 s on 4 vCPUs (AMD EPYC)."]}}